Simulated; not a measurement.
{"formula": "Ti2SbTe2", "space_group": "R-3m", "property": "one free layer's structure and bands, and the energy to peel it off the crystal", "method": {"name": "r²SCAN+rVV10", "program": "dft", "known_error": "Layers with moments or a Hubbard U are all but untested against measurement, and in our tests of r²SCAN+rVV10 on others its exfoliation energies lay within the wide scatter of measurements for three crystals and 35% under the one measurement for a fourth, and of gapless layers only graphene has been compared, whose work function it put 0.3 eV too low."}, "notes": ["The layer's values leave out spin–orbit coupling.", "The free layer keeps the order of spins that it has within the crystal, and no other was tried.", "r²SCAN can give a metal moments that the real one lacks, so the layer's may be false, and so may the bands that it has with them.", "The shortest contact between the crystal's layers is Te–Te.", "The layer was relaxed with about 14 Å of vacuum between its images, keeping its symmetry, and wasn't tested for distortions or unstable vibrations. Its cell is converged to about 0.3% by its stress, with any steps made between relaxations in fixed cells.", "The space group and the ground state are the bulk crystal's, as are the sizes of the errors in the later notes, though their warnings about the method hold for the layer too."], "caution": "The crystal's structure or ground state is in some doubt; see the notes after the results.", "structure": {"free_layer": {"layer_group_in_its_standard_setting": "p-3m1", "cell": {"a": 3.834, "b": 3.834, "gamma": 120.0}, "columns": ["element", "x", "y", "height_Å", "moment_within_its_sphere_μB"], "atoms": [["Ti", 0.6667, 0.3333, -1.69, 0.45], ["Ti", 0.3333, 0.6667, 1.69, -0.45], ["Sb", 0.0, 0.0, 0.0, 0.0], ["Te", 0.3333, 0.6667, -3.353, -0.03], ["Te", 0.6667, 0.3333, 3.353, 0.03]], "relaxed_in": "r²SCAN+rVV10"}, "bulk_crystal": {"cell": {"a": 3.843, "c": 29.618}, "sites": [["Ti", "6c", 0, 0, 0.3901], ["Sb", "3a", 0, 0, 0], ["Te", "6c", 0, 0, 0.2208]], "relaxed_in": "r²SCAN+rVV10", "starting_structure": "a calculated one from the Alexandria database"}}, "values": {"exfoliation_energy_meV_per_Å2": 25.2, "exfoliation_energy_meV_per_atom": 64, "layer_band_gap_eV": 0.0, "layer_states_at_fermi_level_per_eV_per_atom": 0.64, "layer_work_function_eV": 4.91, "layer_magnetic_order": "antiferromagnetic", "layer_thickness_between_outermost_nuclei_Å": 6.71, "layer_strain_when_freed_percent": -0.2, "layer_spacing_in_the_crystal_Å": 9.87, "shortest_contact_between_layers_Å": 3.9}, "ground_state": {"method": "r²SCAN+rVV10", "program": "dft", "energy_above_hull_meV_per_atom": 75, "magnetic_order": "antiferromagnetic"}, "notes_on_the_results": {"notes": ["The remaining notes are on the crystal's structure and ground state.", "Only some starts reach its moments, and DFT often gives such a metal moments that the real one lacks, so this one's may not be real."]}, "run_times": {"this_property": ["r²SCAN+rVV10 single point, 5 runs (10 atoms, 900 k-points, spin-polarised): 35 to 74 s each on 16 vCPUs (AMD EPYC), summing to 4.3 min.", "r²SCAN+rVV10 single point, 2 runs (5 atoms, 225 k-points, spin-polarised, cell with vacuum): 23 to 52 s each on 4 vCPUs (Intel Xeon).", "r²SCAN+rVV10 relaxation in a fixed cell, 3 runs (5 atoms, 225 k-points, spin-polarised, cell with vacuum, 4 steps): 9 to 14 s each on 16 vCPUs (AMD EPYC), summing to 33 s.", "r²SCAN+rVV10 single point with band energies (5 atoms, 225 k-points, bands at 115 k-points, spin-polarised, cell with vacuum): 17 s on 16 vCPUs (AMD EPYC).", "Together these used 88 vCPU-minutes."]}}